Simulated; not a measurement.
{"formula": "Na3VF6", "space_group": "P2_1/c", "property": "surface energy and band edges", "of": {"face": "(0 0 1)", "termination": "Na, with F at 0.12 Å beneath it as cut"}, "method": {"name": "r²SCAN+U (U = 1 eV on V) on a slab, with HSE06 for the band edges that are marked so", "program": "dft", "known_error": "Magnets with a gap are untested, and on ten faces of other crystals ionisation energies were on average 0.8 eV too low in r²SCAN and 0.4 eV off in HSE06, and up to 1.7 and 1.1 too low. No slab in those tests had a U."}, "notes": ["The slab was started in the crystal's magnetic order, and no other was tried at the face.", "The band edges are the crystal's own, and leave out the face's states in the gap.", "The moments are sizes, for each element's outermost atoms, however deep those lie. Each is within a sphere whose radius is about 0.4 of its atom's shortest bond, so a change in that bond at the face changes the value by that alone.", "The cut parts a slightly buckled plane of atoms, and a face that ends in the whole plane can have very different values.", "The cut breaks 32.0 Na–F (2.28 to 2.96 Å) bonds per nm², for the two new faces together.", "The slab is bare and stoichiometric. A learned potential (PET-OMat) chose its cut and starting positions, from which r²SCAN+U relaxed it, with its middle held. A reconstruction may have been missed.", "The remaining notes are on the crystal's structure and ground state.", "In our tests on five chlorides and bromides, the gap in r²SCAN with a U was up to 1.5 eV too narrow. We have tested no fluoride, whose gap may be several eV too narrow.", "r²SCAN+U can choose the wrong magnetic order, or give one to a crystal that really has none."], "caution": "Some of these results are doubtful; see the notes after them.", "values": {"surface_energy_J_per_m2": 0.53, "ionisation_energy_eV": 4.45, "electron_affinity_eV": 2.55, "ionisation_energy_hse06_eV": 5.53, "electron_affinity_hse06_eV": 1.81, "gap_at_face_eV": 1.78, "filled_surface_states_above_valence_top_eV": 0.12, "tensile_surface_stress_averaged_over_directions_N_per_m": -0.2, "outer_atoms_move_out_from_slab_middle_A": {"Na": -0.31}, "moment_within_spheres_of_topmost_atoms_μB": {"V": 1.51}, "their_moment_within_spheres_in_the_crystal_μB": {"V": 1.54}}, "structure": {"cell": {"a": 5.454, "b": 5.729, "c": 9.534, "beta": 124.1}, "sites": [["Na", "2a", 0, 0, 0], ["Na", "4e", 0.2225, 0.0635, 0.7443], ["V", "2d", 0.5, 0, 0.5], ["F", "4e", 0.1553, 0.18, 0.4443], ["F", "4e", 0.2563, 0.7199, 0.4257], ["F", "4e", 0.3956, 0.0584, 0.2711]], "relaxed_in": "r²SCAN+U (U = 1 eV on V)", "starting_structure": "a calculated one from the Materials Project", "slab": {"atoms": 60, "thickness_A": 23.7, "surface_cell": {"a": 5.45, "b": 5.73, "gamma": 90.0}}}, "ground_state": {"method": "r²SCAN+U", "program": "dft", "energy_above_hull_meV_per_atom": 0, "magnetic_order": "ferromagnetic", "kind_of_order_is_decided_in_this_method": false}, "notes_on_the_results": {"notes": ["In HSE06 the crystal and the slab may have their open shells in different states, so its band edges are less sure.", "In the slab's middle, the orbitals that have a U started from the crystal's own filling. Near its faces they went on from a thinner slab's, which had started from that too. The free atoms were slightly shaken. Some or all of the outer V ions ended in another filling than the crystal's. The outer ions' other fillings weren't searched, and one may lie lower.", "The remaining notes are on the crystal's structure and ground state.", "The magnetic order is undecided, since the lowest states are too close to rank with confidence."]}, "run_times": {"this_property": ["The learned potential PET-OMat, first guess at the structure, which DFT may not use (20 atoms): 10 s on 4 vCPUs (Intel Xeon).", "The learned potential PET-OMat, screening and relaxations of candidate slabs, 4 runs (at most 96 atoms): from 87 s (1 face) to 7.3 min (14 faces) on 16 vCPUs (AMD EPYC), summing to 12 min.", "r²SCAN+U relaxation in a fixed cell, 9 runs (spin-polarised): from 31 s (20 atoms, 60 k-points, 5 steps) to 1.9 min (40 atoms, 9 k-points, cell with vacuum, 7 steps) on 16 vCPUs (AMD EPYC), summing to 11 min.", "r²SCAN+U single point, 12 runs (spin-polarised): from 8 s (20 atoms, 60 k-points) to 72 s (60 atoms, 16 k-points, cell with vacuum) on 16 vCPUs (AMD EPYC), summing to 5.7 min.", "r²SCAN+U single point with band energies, 3 runs (60 atoms, spin-polarised, cell with vacuum): from 1.9 min (16 k-points, bands at 38 k-points) to 2.5 min (12 k-points, bands at 29 k-points) on 16 vCPUs (AMD EPYC), summing to 6.8 min.", "r²SCAN+U single point with band energies (20 atoms, 36 k-points, bands at 1 k-point, spin-polarised): 17 s on 4 vCPUs (Intel Xeon).", "HSE06 single point with band energies (20 atoms, 36 k-points, bands at 6 k-points, spin-polarised): 72 s on 16 vCPUs (AMD EPYC).", "HSE06 single point, 2 runs (40 atoms, spin-polarised, cell with vacuum): 45 min (9 k-points) and 1.7 h (6 k-points) on 16 vCPUs.", "HSE06 single point, with its SCF unconverged, 2 runs (40 atoms, 6 k-points, spin-polarised, cell with vacuum): 3.7 to 6.9 min each on 16 vCPUs (AMD EPYC).", "Together these used 52 vCPU-hours.", "These runs were for 3 cuts of its faces together."]}}